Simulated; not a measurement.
{"formula": "BaSrGa2Ge2", "space_group": "P6_3/mmc", "property": "electric field gradients and quadrupole couplings", "method": {"name": "r²SCAN", "program": "dft", "known_error": "In our tests on 74 crystals, 83 quadrupole couplings of various elements lay typically 10% from the measured ones, and within 25% four times in five, though small ones can be far off."}, "notes": ["The gradients are for atoms at rest. Vzz is the tensor's principal value of largest size. A coupling is the size of eQVzz/h, for the isotope's tabulated quadrupole moment Q (Stone, IAEA, INDC(NDS)-0833, 2021)."], "caution": "Some of these results are doubtful; see the notes after them.", "structure": {"cell": {"a": 4.284, "c": 19.925}, "sites": [["Ba", "2b", 0, 0, 0.25], ["Sr", "2a", 0, 0, 0], ["Ga", "4f", "1/3", "2/3", 0.1341], ["Ge", "4f", "1/3", "2/3", 0.6082]], "relaxed_in": "r²SCAN", "starting_structure": "a calculated one from the Open Quantum Materials Database"}, "values": {"sites": {"Ba": {"Vzz_1e21_V_per_m2": 0.98, "asymmetry": 0.0, "isotope": "137Ba", "quadrupole_coupling_size_MHz": 5.59, "highest_NQR_line_MHz": 2.8}, "Sr": {"Vzz_1e21_V_per_m2": 1.27, "asymmetry": 0.0, "isotope": "87Sr", "quadrupole_coupling_size_MHz": 9.33, "highest_NQR_line_MHz": 1.56}, "Ga": {"Vzz_1e21_V_per_m2": 0.87, "asymmetry": 0.0, "Vzz_axis": "along c", "isotope": "69Ga", "quadrupole_coupling_size_MHz": 3.59, "highest_NQR_line_MHz": 1.8}, "Ge": {"Vzz_1e21_V_per_m2": -2.64, "asymmetry": 0.0, "isotope": "73Ge", "quadrupole_coupling_size_MHz": 12.5, "highest_NQR_line_MHz": 2.08}}}, "ground_state": {"method": "r²SCAN", "program": "dft", "energy_above_hull_meV_per_atom": 1, "magnetic_order": "none"}, "notes_on_the_results": {"notes": ["By Löwdin's projections, Ga's p orbital along the axis of Vzz holds 0.78 electrons, and the two across it 0.68 each on average. These counts move charge from anions to cations, so they compare only between sites with like neighbours, and to about 0.03 electron. In our tests an imbalance of under 0.2 electron followed the gradient poorly.", "At Ba, Sr and Ge, a coarser mesh of k-points may change the gradient by up to a quarter, or by 0.04 × 10²¹ V/m² where it is small."]}, "run_times": {"this_property": ["r²SCAN single point with electric field gradients (12 atoms, 900 k-points): 15 s on 16 vCPUs (AMD EPYC).", "r²SCAN single point with electric field gradients (12 atoms, 432 k-points): 21 s on 4 vCPUs (AMD EPYC).", "r²SCAN single point (12 atoms, 432 k-points): 32 s on 4 vCPUs (AMD EPYC).", "Together these used 7.5 vCPU-minutes."]}}